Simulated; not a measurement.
{"formula": "FeNbO3F", "space_group": "P2_1/m", "property": "refractive index and optical absorption", "method": {"name": "r²SCAN+U by independent particles, moved to HSE06's gap, without excitons, local fields, phonons or spin–orbit coupling", "program": "dft", "known_error": "We have no test on magnets, and in our tests on 54 other crystals with direct gaps over 1.2 eV, it missed the refractive index measured below the gap by 3% on average."}, "notes": ["In a magnet one shift for all transitions is crude, and those within an ion's own shell, which colour many such crystals, are missing.", "The onsets share the error of HSE06's gap. In our tests on 44 magnetic insulators of 3d metals, HSE06 missed the measured gap, mostly an edge of absorption, by 0.7 eV on average, and was usually too wide.", "The remaining notes are on the crystal's structure and ground state.", "In our tests on oxides, the gap in r²SCAN with a U missed measured ones by 0.5 eV on average, and was about as often too wide as too narrow.", "r²SCAN+U can choose the wrong magnetic order, or give one to a crystal that really has none."], "caution": "Some of these results are doubtful; see the notes after them.", "structure": {"cell": {"a": 6.462, "b": 3.692, "c": 6.758, "beta": 111.6}, "sites": [["Fe", "2e", 0.1399, 0.25, 0.1978], ["Nb", "2e", 0.3297, 0.25, 0.78], ["O", "2e", 0.0936, 0.25, 0.8852], ["O", "2e", 0.1884, 0.25, 0.4995], ["O", "2e", 0.581, 0.25, 0.1406], ["F", "2e", 0.6473, 0.25, 0.7534]], "relaxed_in": "r²SCAN+U (U = 2.5 eV on Fe)", "starting_structure": "a calculated one from the Open Quantum Materials Database"}, "values": {"refractive_index_at_long_wavelengths": 2.04, "electronic_permittivity": 4.18, "refractive_index_at_589_nm": 2.11, "refractive_index_at_589_nm_by_polarisation": {"perpendicular to the bc plane": 2.02, "along b": 2.08, "along c": 2.21}, "birefringence_at_long_wavelengths": 0.175, "birefringence_at_589_nm": 0.191, "abbe_number": 22, "onset_of_direct_absorption_at_1_per_μm_eV": 3.28, "onset_above_band_gap_eV": 0.53, "onset_of_direct_absorption_at_10_per_μm_eV": 4.29, "direct_absorption_at_589_nm_per_μm": 0, "efficiency_of_an_ideal_solar_cell_0.5_μm_thick_by_direct_absorption_percent": 1.8}, "ground_state": {"method": "r²SCAN+U", "program": "dft", "energy_above_hull_meV_per_atom": 26, "magnetic_order": "antiferromagnetic"}, "notes_on_the_results": {"notes": ["Every transition is moved up by 0.53 eV, which makes the least direct gap 2.78 eV, as in HSE06. The band gap in HSE06 is 2.74 eV, and without phonons nothing is absorbed between the two.", "The transition across r²SCAN+U's least direct gap is forbidden or nearly so: its Kane energy 2|p|²/m is under 0.01 eV. The first transition at that point whose mean Kane energy is 1 eV or more lies 2.73 eV higher.", "Direct absorption that is under 1 per μm, but can still matter in a thick piece, begins at the least direct gap of 2.78 eV.", "Some polarisation reaches 1 per μm at 3.11 eV, but from 3.56 to 3.75 eV none does, and only at 4.23 eV do they all. The first polarisation lies along b and the last at 43° from c, 90° apart. In between, the strongest absorption falls back to 0.24 per μm, at 3.65 eV.", "Up to 10 eV, the mean ε₂, smoothed by 0.1 eV, has peaks of 2.2 at 4.9 eV, 5.2 at 6.1 eV, 5.6 at 6.6 eV and 4.3 at 9.0 eV.", "Sunlight (AM1.5G) offers 3.6 mA/cm² above the band gap of 2.74 eV, of which a film 500 nm thick on a mirror, with no reflection at its front, absorbs 0.8. With only the radiative loss of a perfect absorber with that gap, a film's efficiency would be 1.8%.", "A weaker band lies below the main absorption, and the onset at 1 per μm may be either's.", "The remaining notes are on the crystal's structure and ground state.", "The crystal's relaxation began in space group P-1 with 12 atoms in the primitive cell, and ended within 0.03 Å of the higher symmetry of space group P2_1/m."]}, "run_times": {"this_property": ["HSE06 single point with band energies (24 atoms, 24 k-points, bands at 6 k-points, spin-polarised): 85 s on 16 vCPUs (AMD EPYC).", "r²SCAN+U single point with independent-particle optics, 2 runs (24 atoms, 140 k-points, spin-polarised): 72 s (1 k-point for the optics, 74 empty bands) and 42 min (107 empty bands, k·p interpolation between the k-points) on 16 vCPUs (AMD EPYC).", "Together these used 12 vCPU-hours."]}}